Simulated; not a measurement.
{"formula": "IrS2", "space_group": "Pnma", "property": "an insulator's quasiparticle gap, as photoemission measures it", "method": {"name": "G₀W₀, starting from the crystal as relaxed in r²SCAN", "program": "dft", "settings": {"start": "PBE"}, "as_run": ["G₀W₀ from PBE, by the DFT code, on the structure that r²SCAN relaxed in the DFT code, with the screening's full dependence on frequency and without spin–orbit coupling or phonons."], "by_quantity": ["band gap, least direct gap: G₀W₀ from PBE"], "in_general": "One step of many-body perturbation theory corrects a starting functional's band edges for screened exchange and correlation. Excitons, phonons and spin–orbit coupling, which usually lower absorption edges, are left out. Started from r²SCAN it averaged 0.1 eV above 24 simple solids' measured gaps, and started from HSE06 0.3, scattering by 0.2. Those tests extrapolated the basis, where this calculation takes the DFT code's correction for it, and their errors needn't hold where compact d or f levels form a band edge. The DFT code calculates the quasiparticle levels. Our own scripts extrapolate them in k-points, apply the DFT code's correction for the incomplete basis, interpolate the corrections onto the crystal's denser bands, and for heavy atoms may estimate spin–orbit coupling from its effect in r²SCAN.", "caveats": ["One step of GW depends on its start. From PBE it usually leaves gaps too narrow, most with shallow filled d levels, or where it more than doubles PBE's gap."]}, "notes": ["G₀W₀ from PBE, by the DFT code, on the structure that r²SCAN relaxed in the DFT code, with the screening's full dependence on frequency and without spin–orbit coupling or phonons."], "caution": "Some of these results are doubtful; see the notes after them.", "structure": {"cell": {"a": 19.947, "b": 3.58, "c": 5.655}, "sites": [["Ir", "4c", 0.0773, 0.25, 0.0733], ["Ir", "4c", 0.3039, 0.25, 0.0588], ["S", "4c", 0.1236, 0.25, 0.4531], ["S", "4c", 0.2633, 0.25, 0.6793], ["S", "4c", 0.3591, 0.25, 0.4366], ["S", "4c", 0.4914, 0.25, 0.7232]], "relaxed_in": "r²SCAN", "starting_structure": "a measured one from the Crystallography Open Database"}, "values": {"band_gap_by_G₀W₀_from_PBE_in_eV": 0.98, "least_direct_gap_by_G₀W₀_from_PBE_in_eV": 1.03, "excess_of_the_least_direct_gap_over_the_band_gap_by_G₀W₀_from_PBE_in_eV": 0.06}, "notes_on_the_results": {"notes": ["Band gap by G₀W₀: 0.98 eV, indirect, from a point near k = (0, 0.14, 0.17) to Γ. The least direct gap is 1.03 eV, at Γ. Other k-points, in another valley or along a flat band, lie so near an edge in energy that whether the gap is direct is too close to tell. Taken at face value, the valence band is 0.06 eV lower at Γ than at a point near k = (0, 0.14, 0.17), and the conduction band is about as high at the zone-boundary point k = (0, 0.5, 0.5) as at Γ. Here k is in the reciprocal axes of the conventional cell.", "In PBE, G₀W₀'s two edge states lie 0.56 eV apart. With bare exact exchange in place of PBE's exchange and correlation they would lie 5.8 eV apart, so screening takes back 4.8 eV. The quasiparticles' weights Z are 0.74 at the top and 0.75 at the bottom.", "Convergence: 30 k-points, with the screening and the empty bands cut off at 100 eV, give an unconverged 0.95 eV between the final edge states. Extrapolating the mesh, from 18 and 30 points, changes that by +0.02 eV. The DFT code's own correction for the incomplete basis, taken from two further runs on that finer mesh, one without it and one with it and with the program's own choice of bands and screening cutoff, changes those states' separation by +0.01 eV. An edge lies between the mesh's points, where the correction is interpolated. The numerical error is about ±0.25 eV, mostly from the basis. That error's share from the basis isn't measured for this crystal, but is taken as 40% of the correction, and at least 0.25 eV.", "The compact d levels of Ir converge very slowly with the basis in GW, so where they form a band edge, the gap rests on the DFT code's correction for that basis, and may be off by a few tenths of an eV. But its accuracy isn't established for Ir, where the error may be larger. Spin–orbit coupling changes r²SCAN's gap by under 0.02 eV."], "on_the_method": {"caveats": ["The compact d levels of Ir converge very slowly with the basis in GW, so where they form a band edge, the gap rests on the DFT code's correction for that basis, and may be off by a few tenths of an eV. But its accuracy isn't established for Ir, where the error may be larger.", "An edge lies between the mesh's points, where the correction is interpolated. The numerical error is about ±0.25 eV, mostly from the basis. That error's share from the basis isn't measured for this crystal, but is taken as 40% of the correction, and at least 0.25 eV."], "uncertainty_of_the_calculation": {"band gap": "0.25 eV"}}}, "run_times": {"this_calculation": ["G₀W₀@PBE quasiparticle energies with their ground state (24 atoms, 18 k-points, 1,033 bands, 100 eV screening cutoff): 7.9 min on 16 vCPUs (AMD EPYC).", "G₀W₀@PBE quasiparticle energies with their ground state (24 atoms, 30 k-points, 1,033 bands, 100 eV screening cutoff): 19 min on 60 vCPUs (AMD EPYC).", "G₀W₀@PBE quasiparticle energies without the basis correction, with their ground state (24 atoms, 30 k-points, 1,033 bands, 100 eV screening cutoff): 3.4 min on 16 vCPUs (Intel Xeon).", "G₀W₀@PBE quasiparticle energies with the basis correction, with their ground state (24 atoms, 30 k-points, 645 bands, 100 eV screening cutoff): 3.2 min on 16 vCPUs (Intel Xeon).", "r²SCAN single point with band energies (24 atoms, 56 k-points, bands at 13 k-points): 9 s on 16 vCPUs (AMD EPYC).", "r²SCAN single point with band energies (24 atoms, 56 k-points, bands at 5 k-points): 30 s on 4 vCPUs (Intel Xeon).", "r²SCAN+SOC single point with band energies (24 atoms, 36 k-points, with a search for the band edges over many further k-points): 14 min on 16 vCPUs (AMD EPYC).", "Together these used 26 vCPU-hours."]}}